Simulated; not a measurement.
{"formula": "Th3P4", "space_group": "I-43d", "property": "phonon spectrum", "method": {"name": "harmonic phonons by finite displacements in r²SCAN", "program": "The DFT code for the forces and phonopy 4.13 for the interpolation, with our own scripts for the force constants and sums", "known_error": "In our tests of r²SCAN on insulators without moments, the highest optical frequency at Γ, without any longitudinal shift, was typically 1.3% from the measured one (91 crystals) and the entropy at 298 K 1.2% (62), with nine in ten within about 6 and 4%, but one soft polar mode was 30% too low."}, "notes": ["The force constants are from frozen waves at 3 distinct wavevectors, on a superlattice that is at least 15 Å across.", "The LO–TO splitting is from Born charges and ε∞ found by perturbation theory with r²SCAN.", "The sums over the modes are given whether or not the crystal survives to each temperature, and leave out anharmonicity and thermal expansion.", "An instability between the calculated wavevectors could be missed, as could a weak one to a uniform strain.", "The Debye temperature is that of a Debye spectrum with the same mean frequency, and can lie far from the usual one, which rests on the sound waves.", "The dispersion's lines are in the reciprocal axes of the conventional cell, and run from Γ up to the wave that doubles the primitive cell. A point with * is interpolated, which is least sure for the lowest branches, and can make a real mode imaginary. At ζ = 0 the longitudinal modes have their shift for that direction.", "The vibrations are calculated without spin–orbit coupling, which can shift them with such heavy atoms.", "The remaining notes are on the crystal's structure and ground state.", "With spin–orbit coupling a gap in r²SCAN is usually too narrow, so it needn't be nearer the real one than the gap without."], "values": {"has_imaginary_modes": false, "highest_frequency_cm-1": 307, "optical_frequencies_at_gamma_cm-1": [78, 78, 78, 85, 85, 90, 90, 90, 113, 113, 113, 113, 129, 129, 129, 211, 211, 211, 213, 215, 215, 215, 220, 220, 220, 238, 238, 238, 239, 239, 239, 270, 270, 272, 285, 285, 301, 301, 301], "frequencies_at_zone_boundary_cm-1": {"N": [58, 58, 66, 66, 78, 78, 83, 83, 89, 89, 96, 96, 109, 109, 111, 111, 133, 133, 208, 208, 214, 214, 221, 221, 224, 224, 232, 232, 243, 243, 251, 251, 258, 258, 261, 261, 273, 273, 293, 293, 302, 302], "H": [75, 75, 75, 75, 75, 75, 80, 80, 80, 80, 99, 99, 116, 116, 116, 116, 116, 116, 199, 199, 199, 199, 230, 230, 230, 230, 230, 230, 240, 240, 260, 260, 260, 260, 260, 260, 289, 289, 289, 289, 289, 289]}, "dispersion_cm-1": {"(ζ, 0, 0)": {"ζ = 0": [0, 0, 0, 78, 78, 78, 85, 85, 90, 90, 90, 113, 113, 113, 113, 129, 129, 129, 211, 211, 213, 215, 215, 215, 216, 220, 220, 238, 238, 238, 239, 239, 239, 270, 270, 272, 285, 285, 292, 301, 301, 301], "ζ = 1/2*": [47, 47, 70, 77, 77, 77, 84, 86, 86, 86, 90, 102, 102, 104, 117, 125, 130, 130, 205, 205, 211, 211, 221, 223, 226, 226, 228, 234, 235, 235, 249, 255, 255, 261, 264, 268, 276, 280, 292, 292, 294, 307], "ζ = 1": [75, 75, 75, 75, 75, 75, 80, 80, 80, 80, 99, 99, 116, 116, 116, 116, 116, 116, 199, 199, 199, 199, 230, 230, 230, 230, 230, 230, 240, 240, 260, 260, 260, 260, 260, 260, 289, 289, 289, 289, 289, 289]}, "(ζ, ζ, 0)": {"ζ = 0": [0, 0, 0, 78, 78, 78, 85, 85, 90, 90, 90, 113, 113, 113, 113, 129, 129, 129, 211, 211, 213, 215, 215, 215, 216, 220, 220, 238, 238, 238, 239, 239, 239, 270, 270, 272, 285, 285, 292, 301, 301, 301], "ζ = 1/4*": [34, 35, 61, 75, 75, 77, 83, 83, 86, 90, 92, 100, 105, 107, 123, 124, 131, 132, 209, 210, 214, 214, 217, 217, 220, 223, 226, 235, 236, 241, 243, 246, 249, 265, 267, 268, 278, 278, 293, 296, 302, 304], "ζ = 1/2": [58, 58, 66, 66, 78, 78, 83, 83, 89, 89, 96, 96, 109, 109, 111, 111, 133, 133, 208, 208, 214, 214, 221, 221, 224, 224, 232, 232, 243, 243, 251, 251, 258, 258, 261, 261, 273, 273, 293, 293, 302, 302]}, "(ζ, ζ, ζ)": {"ζ = 0": [0, 0, 0, 78, 78, 78, 85, 85, 90, 90, 90, 113, 113, 113, 113, 129, 129, 129, 211, 211, 213, 215, 215, 215, 216, 220, 220, 238, 238, 238, 239, 239, 239, 270, 270, 272, 285, 285, 292, 301, 301, 301], "ζ = 1/2*": [67, 67, 67, 67, 73, 73, 73, 73, 94, 94, 100, 100, 100, 100, 125, 125, 125, 125, 210, 210, 220, 220, 225, 225, 225, 225, 232, 232, 232, 232, 254, 254, 254, 254, 263, 263, 268, 268, 299, 299, 299, 299], "ζ = 1": [75, 75, 75, 75, 75, 75, 80, 80, 80, 80, 99, 99, 116, 116, 116, 116, 116, 116, 199, 199, 199, 199, 230, 230, 230, 230, 230, 230, 240, 240, 260, 260, 260, 260, 260, 260, 289, 289, 289, 289, 289, 289]}}, "density_of_states": {"bin_width_cm-1": 20, "percent_of_modes": [0, 1, 3, 11, 13, 8, 7, 0, 0, 0, 11, 16, 9, 11, 7, 3]}, "mean_frequency_cm-1": 181, "mean_frequency_by_element_cm-1": {"Th": 98, "P": 243}, "debye_temperature_of_the_mean_frequency_K": 347, "widest_gap_cm-1": 66, "branch_groups": [{"branches": 18, "range_cm-1": [0, 133], "kinetic_energy_percent": {"Th": 96}}, {"branches": 24, "range_cm-1": [199, 307], "kinetic_energy_percent": {"P": 97}}], "zero_point_energy_meV_per_atom": 33.6, "vibrational_free_energy_meV_per_atom": {"50 K": 33, "100 K": 29, "200 K": 11, "298 K": -18, "600 K": -149, "1000 K": -382}, "vibrational_entropy_J_per_K_mol_atoms": {"50 K": 3.6, "100 K": 11.0, "200 K": 23.7, "298 K": 32.6, "600 K": 49.4, "1000 K": 61.9}, "isochoric_heat_capacity_J_per_K_mol_atoms": {"50 K": 6.9, "100 K": 14.7, "200 K": 21.3, "298 K": 23.2, "600 K": 24.5, "1000 K": 24.8}, "isochoric_specific_heat_at_298_K_J_per_g_K": 0.198, "mean_on_site_force_constant_N_per_m": {"Th": 150, "P": 111}, "rms_displacement_along_one_axis_at_298_K_Å": {"Th": 0.07, "P": 0.078}, "rms_displacement_along_one_axis_at_0_K_Å": {"Th": 0.029, "P": 0.049}}, "measured": ["Measured: standard entropy 53 cal/(mol K) (single crystal, 298 K).", "Measured: standard entropy 221.8 J/(mol K) (298 K)."], "structure": {"cell": {"a": 8.674}, "sites": [["Th", "12a", 0.375, 0, 0.25], ["P", "16c", 0.078, 0.078, 0.078]], "relaxed_in": "r²SCAN", "starting_structure": "a measured one from the Crystallography Open Database"}, "ground_state": {"method": "r²SCAN", "program": "dft", "energy_above_hull_meV_per_atom": 0, "magnetic_order": "none"}, "notes_on_the_results": {"notes": ["The optical frequencies at Γ are without the shift of the longitudinal modes, which takes none above the highest.", "The zone's boundary is listed only where a wave doubles the cell. The softest mode there has 92% of its kinetic energy on Th, and moves the atoms mostly across the wavevector. Th moves furthest.", "The remaining notes are on the crystal's structure and ground state.", "At its size, the gap in r²SCAN is typically 20 to 40% too narrow, by our tests, and can be under half the real one."]}, "run_times": {"this_property": ["r²SCAN single point (14 atoms, 6×6×6 k-mesh): 21 s on 4 vCPUs (AMD EPYC).", "r²SCAN single point, 17 runs: from 28 s (14 atoms, 6×6×6 k-mesh) to 71 s (28 atoms, 108 k-points) on 16 vCPUs (AMD EPYC), summing to 15 min.", "r²SCAN DFPT permittivity and Born charges with their ground state (14 atoms, 5×5×5 k-mesh, further k-points of its own for the field's response): 24 s on 16 vCPUs (AMD EPYC).", "phonopy, phonon spectrum and thermal properties from given force constants (14 atoms): 2 s on 4 vCPUs (AMD EPYC).", "phonopy, phonon density of states from given force constants (14 atoms): 1 s on 4 vCPUs (AMD EPYC).", "phonopy, phonon dispersion from given force constants (14 atoms): 1 s on 4 vCPUs (AMD EPYC).", "Together these used 4.2 vCPU-hours."]}}